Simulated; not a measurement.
{"defect": "Fe in place of In", "place": "0.7 Å into the amorphous In₃GaZn₂O₈ from interface 2, amorphous In₃GaZn₂O₈ over amorphous HfO₂", "stack": "amorphous HfO₂ on amorphous In₃GaZn₂O₈", "series": ["an impurity on one In site of amorphous In₃GaZn₂O₈ (at atom In39) in a stack of amorphous HfO₂ on amorphous In₃GaZn₂O₈, by its element"], "model": "The clean cell has 260 atoms and is 11.0 × 11.0 Å in the plane. It repeats 14 Å of amorphous In₃GaZn₂O₈ and 12 Å of amorphous HfO₂, with no vacuum. The periodic stack has 14 Å of amorphous In₃GaZn₂O₈ and 12 Å of amorphous HfO₂, with two abrupt interfaces and no hydrogen. Both glasses were melted and quenched together, with walls to keep their cations from mixing, on the learned potential NEP89, and then annealed on the learned potential PET-MAD, while a restraint kept the layers from polarising along the normal. This one was chosen from 8 that r²SCAN relaxed, by their energies, gaps, built-in fields and odd coordinations. It was quenched as InGaZnO₄, and In then replaced half of the Ga, evenly in depth and on the sites with more neighbours. r²SCAN aged it by keeping whichever of 812 local disturbances lowered it, and relaxed its atoms and its period at a fixed area. The glass rearranged on that replacement, with atoms moving by up to 2.3 Å, so a site may have other neighbours than in the InGaZnO₄ stack. The disorder of so small a cell leaves a built-in field of about 0.4 V/nm in the amorphous In₃GaZn₂O₈, in r²SCAN. It is one model of many possible local structures.", "method": "Plane-wave PAW DFT in our DFT code, with waves that fade out about a cutoff of 510 eV and end at 561, the one k-point (¼, ¼, ¼) and 0.01 eV of Gaussian smearing. The meta-GGA r²SCAN and the screened hybrid HSE06 each relaxed all the atoms, at a fixed lattice. The learned potential PET-MAD, which knows no charge, relaxed 44 starts near this site and proposed 12 forms. Rough neutral single points, and then the relaxed states' orbitals, suggested which charges could be stable with the Fermi level between about -0.2 and 3.9 eV on HSE06's scale below. No charge past ±4 was tried, nor past ±2 in a cell that differs from the clean one only by an O atom or an added H. r²SCAN relaxed the likeliest forms, and some that were built by rule, with the charge +4, +3, +2, +1, 0, −1, −2, −3 or −4. In each charge that it held, it also relaxed any new form among the lowest two that another learned potential found from those forms and 32 or more distortions. That search had two rounds, whose starts and forms are counted together, repeats included. The second had more and other distortions, and handed up to twice as many forms to r²SCAN. HSE06 relaxed the lowest of them and further starts, with the charge +3, +2, +1, 0, −1 or −2. Each charge's lowest state was then solved again, in every functional, with a free spin and a search for lower electronic states. A charge counts only if it stays at the defect. Its periodic images are removed by this study's own solution of Komsa and Pasquarello's model, with a Gaussian charge and a fitted dipole between layers of calculated permittivity, lined up at the far atoms. As a check, HSE06 relaxed each state again in a cell of twice the area, without that search. A layer's band edges are calculated apart, in the same functional on a k-mesh, and lined up by the potential at its inner atoms. They are the bulk material's, and lack a thin layer's confinement, though a monolayer's are those of the lone sheet. A crystal's have r²SCAN's shift from spin–orbit coupling, which nothing else has, and a glass's lie in the tails of its bands. No energy has vibrations or temperature.", "known_errors": "Against 10 measured levels of dangling bonds at Si and SiC under SiO₂, HSE06 was 0.58 eV off on average (28% of the gap). That failed our check, as it did no better between like cases than predicting no change. On Si its +1/0 levels were on average 0.31 eV too low (28%), and its 0/−1 levels 0.13 eV too high (12%). On SiC those of a C adatom over a second-layer C, which may not be the measured centre, were 2.01 eV too high (62%). Against 46 measured levels of main-group defects in bulk crystals, placed in the middle of such stacks' channels, HSE06 gave a value for 43, and was 0.13 eV off on average (7% of the gap). That missed our marks, but beat predicting no change between like cases. Against 24 measured levels of transition metals placed likewise, HSE06 was 0.18 eV off on average (13% of the gap). That passed our check. Against 9 measured levels in insulators, which are less surely assigned, HSE06 gave a value for 7, and was 0.54 eV off on average (8% of the insulator's calculated gap), mostly too low. That missed our marks, but beat predicting no change between like cases. Against 36 measured valence offsets at insulators, HSE06 was 0.73 eV off on average (36% of their size), mostly too low. That missed our marks, but beat predicting no change between like cases. HSE06's isotropic hyperfine couplings were a median of 22% from 9 measured ones. That missed our marks, but beat predicting no change between like cases. A 4×4 k-mesh moved r²SCAN's formation energies of seven defects by up to 0.03 eV (about 1%) in a stack on Si that is 12 Å wide, and a Si vacancy's by 0.18 eV (about 5%) in one of 11 Å. The search for forms had one round unless the method says two, and it can miss a lower one, above all in a glass. After one round, a harder search put some charge over 0.1 eV lower in r²SCAN in 18 of 70 random defects, by 0.55 eV on average (19% of those formation energies) and up to 1.3. After two, a third round did so in 8 of 50 others, by 0.47 eV on average (23% of those formation energies) and up to 1.0. A state with fewer than two unpaired electrons had our DFT code's light search for lower electronic states, and its standard one lowered none of 180 such states. In 139 defects, VASP's r²SCAN levels on the same structures differed by 0.02 eV on average (0.8% of the first layer's HSE06 gap).", "notes": ["In charge 0 the atoms ended in different forms in HSE06 and r²SCAN, so part of their difference is one of structure.", "In HSE06's charge +2 and +1 the stack has rebonded well beyond the defect, and an atom over 5 Å away has moved by over 1 Å. Its energy and levels include that rearrangement.", "In HSE06's charge +2 the atoms that have moved or rebonded reach nearly or right across the cell, so that form may need its own periodic images. ", "A level within about 1 eV of an edge of amorphous In₃GaZn₂O₈ may be that of a carrier which the glass traps by itself, beside the defect.", "At a level outside the gap of amorphous In₃GaZn₂O₈, one of the two charges would in time give its carrier to those bands. It stays at the defect here, since this thin cell's gap is wider or its own atoms hold it."], "conventions": "Edges, levels and orbitals count from each functional's own valence edge of amorphous In₃GaZn₂O₈, where that layer comes nearest to the defect. A formation energy has the Fermi level there, and exchanges atoms with bcc Fe and tetragonal In. A solid element has its r²SCAN structure, a dense k-mesh, and no spin unless it's Cr, Mn, Fe, Co or Ni. A hybrid's energy for a metal is a doubtful zero, as the program often warned there of an unstable state, and its search lowered Co and Ni by 0.1 to 0.3 eV an atom. Atoms keep their numbers in the clean stack. The near atoms' places count from the defect's centre, with z across the layers. Each is at its periodic image nearest that, so a bond may cross the cell's edge. An IAO charge is an atom's charge in our DFT code's intrinsic atomic orbitals. A distortion includes any shift of whole layers against each other, which so small a cell can exaggerate.", "the_site_in_the_clean_stack_in_HSE06": {"atoms": [{"atom": "In39", "bonds_angstrom": ["O 2.118", "O 2.139", "O 2.157", "O 2.259", "O 2.313", "O 2.335"], "iao_charge": 1.18}]}, "band_edges_eV": {"HSE06": {"amorphous In₃GaZn₂O₈": {"valence": 0.0, "conduction": 2.26}, "amorphous HfO₂": {"valence": 0.01, "conduction": 5.57}}, "HISS": {"amorphous In₃GaZn₂O₈": {"valence": 0.0, "conduction": 3.19}, "amorphous HfO₂": {"valence": 0.01, "conduction": 6.37}}, "TASK": {"amorphous In₃GaZn₂O₈": {"valence": 0.0, "conduction": 2.07}, "amorphous HfO₂": {"valence": -0.17, "conduction": 5.14}}, "r²SCAN": {"amorphous In₃GaZn₂O₈": {"valence": 0.0, "conduction": 1.18}, "amorphous HfO₂": {"valence": -0.09, "conduction": 4.35}}}, "lowest held charges as the Fermi level rises through the gap of amorphous In₃GaZn₂O₈": {"HSE06": ["+2", "+1", "0"], "HISS": ["+2", "+1", "0", "−1"], "TASK": ["+1", "0"], "r²SCAN": ["+1", "0"]}, "charge_transition_levels": [{"charges": "+2/+1", "eV": {"HSE06": 0.17, "HISS": 0.25, "TASK": -0.53, "r²SCAN": -0.03}, "against amorphous In₃GaZn₂O₈": {"in the gap": ["HSE06", "HISS"], "under the valence edge": ["TASK", "r²SCAN"]}, "in_HSE06": {"both_charges_can_be_the_lowest": true, "mass_weighted_distortion_angstrom_root_u": 4.8, "note": "The two charges differ in their bonds, so the distortion and any relaxation energy include that rebonding, which may have a barrier.", "from the edges of amorphous In₃GaZn₂O₈, eV": {"over_valence": 0.17, "under_conduction": 2.1}, "from the edges of amorphous HfO₂, eV": {"over_valence": 0.16, "under_conduction": 5.4}, "at the fixed atoms of charge +2": {"vertical_level_eV": 1.38, "relaxation_energy_eV": 1.21}}}, {"charges": "+1/0", "eV": {"HSE06": 1.13, "HISS": 1.22, "TASK": 0.61, "r²SCAN": 0.95}, "against amorphous In₃GaZn₂O₈": {"in the gap": ["HSE06", "HISS", "TASK", "r²SCAN"]}, "in_HSE06": {"both_charges_can_be_the_lowest": true, "mass_weighted_distortion_angstrom_root_u": 13.1, "note": "The two charges differ in their bonds, so the distortion and any relaxation energy include that rebonding, which may have a barrier.", "note_on_the_distortion": "Its largest move is O199's, about 7 Å from the defect, and may be a rearrangement of the stack's own. The atoms within 5 Å of the defect give 6.3 Å√u.", "from the edges of amorphous In₃GaZn₂O₈, eV": {"over_valence": 1.13, "under_conduction": 1.14}, "from the edges of amorphous HfO₂, eV": {"over_valence": 1.12, "under_conduction": 4.44}, "at the fixed atoms of charge +1": {"vertical_level_eV": 2.43, "relaxation_energy_eV": 1.3}, "eV in a cell of twice the area": 1.19}}, {"charges": "0/−1", "eV": {"HSE06": 2.72, "HISS": 2.96, "TASK": 2.37, "r²SCAN": 2.14}, "against amorphous In₃GaZn₂O₈": {"over the conduction edge": ["HSE06", "TASK", "r²SCAN"], "in the gap": ["HISS"]}, "in_HSE06": {"both_charges_can_be_the_lowest": true, "mass_weighted_distortion_angstrom_root_u": 15.0, "note": "The two charges differ in their bonds, so the distortion and any relaxation energy include that rebonding, which may have a barrier.", "from the edges of amorphous In₃GaZn₂O₈, eV": {"over_valence": 2.72, "under_conduction": -0.46}, "from the edges of amorphous HfO₂, eV": {"over_valence": 2.71, "under_conduction": 2.85}, "at the fixed atoms of charge −1": {"vertical_level_eV": 1.52, "relaxation_energy_eV": 1.2}, "eV in a cell of twice the area": 2.64}}], "U = E(q+1) + E(q−1) − 2E(q), in eV, by q": {"+1": {"HSE06": 0.96, "HISS": 0.97, "TASK": 1.14, "r²SCAN": 0.97}, "0": {"HSE06": 1.59, "HISS": 1.74, "TASK": 1.76, "r²SCAN": 1.2}}, "charge_states": [{"charge": "+2", "formation_energy_eV": {"HSE06": -1.18, "HISS": -1.49, "r²SCAN": 0.07}, "in_HSE06": {"net_spin_moment_mu_B": 3, "atoms": [{"atom": "Fe261", "bonds_angstrom": {"O125": 1.695, "O61": 1.716, "O70": 1.781, "O225": 1.859, "O181": 1.924}, "iao_charge": 1.71}, {"atom": "In27", "bonds_angstrom": {"O181": 2.046, "O81": 2.113, "O75": 2.137, "O234": 2.164, "O240": 2.185}, "iao_charge": 1.18, "iao_charge_in_the_clean_stack": 1.16}, {"atom": "O207", "bonds_angstrom": {"Hf149": 2.08, "In31": 2.109, "Hf150": 2.167}, "bond_angles_degrees": [104.6, 111.4, 141.7], "iao_charge": -0.8, "iao_charge_in_the_clean_stack": -0.83}, {"atom": "In36", "bonds_angstrom": {"O220": 2.022, "O69": 2.127, "O102": 2.131, "O133": 2.278, "O240": 2.38, "O222": 2.416}, "iao_charge": 1.19, "iao_charge_in_the_clean_stack": 1.18}, {"atom": "O181", "bonds_angstrom": {"Ga7": 1.885, "Fe261": 1.924, "In27": 2.046, "Hf150": 2.557}, "bond_angles_degrees": [83.1, 83.9, 102.4, 112.9, 124.8, 130.7], "iao_charge": -0.82, "iao_charge_in_the_clean_stack": -0.81}, {"atom": "In37", "bonds_angstrom": {"O124": 2.033, "O240": 2.09, "O116": 2.091, "O93": 2.133}, "bond_angles_degrees": [83.1, 105.2, 105.6, 108.1, 118.2, 128.8], "iao_charge": 1.17, "iao_charge_in_the_clean_stack": 1.17}, {"atom": "O70", "bonds_angstrom": {"Fe261": 1.781, "Zn50": 2.17, "In32": 2.227}, "bond_angles_degrees": [93.9, 106.7, 110.2], "iao_charge": -0.86, "iao_charge_in_the_clean_stack": -0.93}, {"atom": "In38", "bonds_angstrom": {"O98": 2.009, "O203": 2.049, "O134": 2.101, "O228": 2.17, "O62": 2.248}, "iao_charge": 1.16, "iao_charge_in_the_clean_stack": 1.16}], "new_bonds_angstrom": {"In27–O240": 2.18, "In36–O133": 2.28, "O61–Fe261": 1.72, "O70–Fe261": 1.78, "O92–Hf180": 2.34, "O125–Fe261": 1.69, "Hf142–O199": 2.2, "Hf150–O181": 2.56, "O181–Fe261": 1.92, "O225–Fe261": 1.86}, "broken_bonds_angstrom": {"In27–O207": 3.05, "In36–O181": 3.49, "In37–O70": 2.53, "In38–O133": 3.14, "Hf155–O238": 3.33, "Hf159–O199": 3.73}, "largest_move_of_a_host_atom_angstrom": {"within 5 Å": 0.97, "beyond": 1.2}, "hirshfeld_spins": {"Fe261": 2.6}, "hyperfine_couplings_MHz": [{"atom": "O125", "isotope": "O-17", "isotropic": -9.7, "principal_values": [-28.1, -13.9, 12.9]}, {"atom": "O70", "isotope": "O-17", "isotropic": -9.6, "principal_values": [-19.6, -14.0, 4.6]}, {"atom": "Fe261", "isotope": "Fe-57", "isotropic": -17.2, "principal_values": [-19.2, -17.6, -14.8]}, {"atom": "O225", "isotope": "O-17", "isotropic": -5.9, "principal_values": [-13.4, -6.7, 2.4]}], "localised_orbitals": [{"eV": 1.3, "spin": "up", "filling": 0.0, "share_on_the_near_atoms": 0.89, "largest_shares": {"Fe261": 0.38, "O61": 0.28, "O70": 0.08, "O225": 0.07}}, {"eV": 2.33, "spin": "down", "filling": 0.0, "share_on_the_near_atoms": 0.95, "largest_shares": {"Fe261": 0.66, "O125": 0.16}}, {"eV": 2.37, "spin": "down", "filling": 0.0, "share_on_the_near_atoms": 0.95, "largest_shares": {"Fe261": 0.7}}], "included_correction_for_periodic_images_eV": 0.2, "near_atoms_angstrom": {"Fe261": [0.06, 0.01, -0.06], "O125": [-1.49, -0.23, -0.7], "O70": [-0.29, -0.9, 1.43], "O61": [0.86, -1.06, -1.13], "O225": [0.53, 1.43, -1.16], "O181": [1.82, 0.52, 0.52], "O102": [-0.36, 1.86, 2.24], "Ga7": [1.84, 2.37, 0.18], "Zn50": [-2.45, -0.96, 1.64], "Hf150": [2.39, 0.36, -1.96], "In32": [-0.11, -3.09, 1.06], "O75": [2.02, -2.45, 1.22], "O230": [-2.2, -2.6, 0.67], "O204": [-1.89, 2.08, -2.08], "In27": [3.04, -0.64, 1.69], "Hf162": [-2.21, 0.22, -2.77], "O192": [-0.43, -3.43, -1.23], "O207": [3.38, -1.42, -1.23], "O240": [1.97, 0.02, 3.48], "In37": [0.35, -1.25, 3.86], "In36": [1.32, 2.31, 3.47], "O133": [2.66, 3.02, 1.77], "O124": [-1.61, -0.77, 4.07], "In31": [2.97, -3.35, -0.47], "O93": [0.47, -3.27, 3.18], "O81": [4.72, 0.62, 1.92], "O234": [4.36, -2.19, 2.41], "O222": [0.72, 4.6, 3.03], "O220": [0.12, 2.36, 5.1], "Hf149": [5.31, -1.31, -2.01], "O69": [3.19, 2.35, 4.49], "O116": [1.13, -1.26, 5.8], "O62": [4.75, -4.22, 0.06], "O134": [-4.31, -4.85, 2.12], "O203": [3.38, -5.38, 2.53], "O228": [-5.19, 3.53, 2.8], "O98": [5.45, 4.22, -0.31], "In38": [5.03, 5.05, 1.47]}}, "higher_forms_without_the_electronic_search": {"r²SCAN": [{"eV_higher": 1.28, "net_spin_moment_mu_B": 3, "new_bonds_angstrom": {"In24–O231": 2.32, "In25–O69": 2.47, "In27–O240": 2.2, "In36–O133": 2.28, "Zn49–O206": 2.21, "Zn50–O124": 2.25, "O61–Fe261": 1.91, "O70–Fe261": 1.97, "O92–Hf180": 2.33, "O125–O230": 1.49, "O125–Fe261": 1.86, "Hf142–O199": 2.24, "Hf150–O181": 2.49, "O181–Fe261": 1.9, "O225–Fe261": 2.02}, "broken_bonds_angstrom": {"In24–O206": 2.9, "In27–O207": 3.22, "In32–O230": 3.09, "In36–O181": 3.48, "In38–O133": 3.05, "O125–Hf155": 2.93, "Hf152–O231": 3.24, "Hf155–O238": 3.55, "Hf159–O199": 3.74}}, {"eV_higher": 1.48, "net_spin_moment_mu_B": 3, "new_bonds_angstrom": {"In25–O69": 2.5, "In27–O240": 2.19, "In36–O133": 2.27, "Zn49–O99": 2.23, "O61–O125": 1.48, "O70–Fe261": 1.86, "O92–Hf180": 2.33, "O102–Fe261": 2.05, "O125–Fe261": 1.95, "Hf142–O199": 2.2, "Hf150–O181": 2.33, "O181–Fe261": 2.03, "O225–Fe261": 1.97}, "broken_bonds_angstrom": {"In27–O207": 3.22, "In36–O181": 3.57, "In38–O133": 3.04, "Hf155–O238": 3.55, "Hf159–O199": 3.73}}, {"eV_higher": 1.79, "net_spin_moment_mu_B": 1, "new_bonds_angstrom": {"In25–O69": 2.5, "In27–O240": 2.23, "In36–O133": 2.33, "O61–Fe261": 1.8, "O70–Fe261": 1.85, "O92–Hf180": 2.33, "O107–Hf145": 2.65, "O125–Fe261": 1.81, "Hf142–O199": 2.24, "Hf150–O181": 2.36, "O181–Fe261": 1.94, "O225–O258": 1.49}, "broken_bonds_angstrom": {"Ga7–O225": 2.71, "Ga10–O107": 2.96, "In32–O233": 3.06, "In36–O181": 3.55, "In38–O133": 3.14, "Hf159–O199": 3.73}}, {"eV_higher": 1.86, "net_spin_moment_mu_B": 1, "new_bonds_angstrom": {"In25–O69": 2.47, "In27–O240": 2.2, "In36–O133": 2.28, "O61–Fe261": 1.96, "O70–Fe261": 1.96, "O92–Hf180": 2.32, "O125–O204": 1.55, "O125–Fe261": 1.88, "Hf142–O199": 2.24, "Hf150–O181": 2.45, "O181–Fe261": 1.9, "O225–Fe261": 1.9}, "broken_bonds_angstrom": {"In27–O207": 3.1, "In36–O181": 3.46, "In38–O133": 3.04, "O125–Hf155": 3.52, "Hf155–O238": 3.49, "Hf159–O199": 3.74}}]}}, {"charge": "+1", "formation_energy_eV": {"HSE06": -1.02, "HISS": -1.24, "r²SCAN": 0.05}, "in_HSE06": {"net_spin_moment_mu_B": 4, "atoms": [{"atom": "Fe261", "bonds_angstrom": {"O125": 1.753, "O70": 1.867, "O181": 1.868, "O61": 1.894, "O225": 1.934}, "iao_charge": 1.77}, {"atom": "In36", "bonds_angstrom": {"O220": 2.033, "O102": 2.114, "O69": 2.138, "O133": 2.273, "O240": 2.345, "O222": 2.476}, "iao_charge": 1.18, "iao_charge_in_the_clean_stack": 1.18}, {"atom": "O181", "bonds_angstrom": {"Fe261": 1.868, "Ga7": 1.886, "In27": 2.045, "Hf150": 2.76}, "bond_angles_degrees": [78.3, 80.8, 99.7, 104.4, 125.3, 129.6], "iao_charge": -0.82, "iao_charge_in_the_clean_stack": -0.81}, {"atom": "In38", "bonds_angstrom": {"O98": 2.015, "O203": 2.053, "O134": 2.102, "O228": 2.171, "O62": 2.236}, "iao_charge": 1.15, "iao_charge_in_the_clean_stack": 1.16}, {"atom": "O133", "bonds_angstrom": {"Ga7": 1.92, "Ga10": 1.923, "Zn43": 2.141, "In36": 2.273}, "bond_angles_degrees": [86.7, 97.4, 98.0, 104.7, 129.3, 130.3], "iao_charge": -0.89, "iao_charge_in_the_clean_stack": -0.9}, {"atom": "Hf155", "bonds_angstrom": {"O186": 2.059, "O256": 2.061, "O189": 2.077, "O230": 2.107, "O192": 2.111, "O106": 2.38, "O125": 2.563}, "iao_charge": 1.55, "iao_charge_in_the_clean_stack": 1.55}, {"atom": "O238", "bonds_angstrom": {"Zn46": 1.916, "In35": 2.061, "Hf149": 2.11}, "bond_angles_degrees": [105.7, 123.3, 127.9], "iao_charge": -1.01, "iao_charge_in_the_clean_stack": -1.0}, {"atom": "Hf159", "bonds_angstrom": {"O131": 2.026, "O198": 2.096, "O64": 2.108, "O129": 2.135, "O140": 2.149, "O217": 2.272}, "iao_charge": 1.57, "iao_charge_in_the_clean_stack": 1.59}], "new_bonds_angstrom": {"In27–O240": 2.33, "In36–O133": 2.27, "O61–Fe261": 1.89, "O70–Fe261": 1.87, "O92–Hf180": 2.37, "O125–Fe261": 1.75, "Hf142–O199": 2.24, "Hf150–O181": 2.76, "O181–Fe261": 1.87, "O225–Fe261": 1.93}, "broken_bonds_angstrom": {"In36–O181": 3.28, "In38–O133": 3.18, "Hf155–O238": 3.13, "Hf159–O199": 3.71}, "largest_move_of_a_host_atom_angstrom": {"within 5 Å": 1.0, "beyond": 1.19}, "hirshfeld_spins": {"Fe261": 3.42}, "hyperfine_couplings_MHz": [{"atom": "O61", "isotope": "O-17", "isotropic": -21.6, "principal_values": [-31.0, -18.4, -15.3]}, {"atom": "Fe261", "isotope": "Fe-57", "isotropic": -18.2, "principal_values": [-25.0, -18.5, -11.2]}, {"atom": "O125", "isotope": "O-17", "isotropic": -6.0, "principal_values": [-14.5, -10.9, 7.4]}, {"atom": "O70", "isotope": "O-17", "isotropic": -7.0, "principal_values": [-10.3, -8.2, -2.6]}], "localised_orbitals": [{"eV": 2.3, "spin": "up", "filling": 0.0, "share_on_the_near_atoms": 0.89, "largest_shares": {"Fe261": 0.39, "O125": 0.16, "O181": 0.11, "O70": 0.1}}, {"eV": 3.1, "spin": "down", "filling": 0.0, "share_on_the_near_atoms": 0.9, "largest_shares": {"Fe261": 0.71}}, {"eV": 3.17, "spin": "down", "filling": 0.0, "share_on_the_near_atoms": 0.92, "largest_shares": {"Fe261": 0.74}}], "included_correction_for_periodic_images_eV": 0.05, "near_atoms_angstrom": {"Fe261": [0.01, -0.03, -0.02], "O125": [-1.54, -0.41, -0.74], "O70": [-0.4, -0.94, 1.55], "O181": [1.65, 0.54, 0.67], "O225": [0.54, 1.42, -1.19], "O61": [0.98, -1.12, -1.23], "Ga7": [1.78, 2.35, 0.16], "O102": [-0.42, 1.86, 2.3], "Hf150": [2.35, 0.32, -1.99], "Zn50": [-2.49, -0.96, 1.57], "In32": [-0.16, -3.07, 1.08], "O75": [1.97, -2.5, 1.21], "O204": [-1.89, 2.06, -2.04], "In27": [3.07, -0.69, 1.5], "Hf162": [-2.2, 0.21, -2.75], "O230": [-2.28, -2.69, 0.71], "O192": [-0.44, -3.44, -1.21], "O106": [-1.23, -1.68, -3.17], "Hf155": [-2.42, -2.72, -1.39], "O240": [2.0, 0.0, 3.44], "In36": [1.31, 2.24, 3.45], "O133": [2.62, 3.0, 1.76], "O256": [-3.59, -1.24, -2.21], "Zn46": [-4.81, 0.46, 0.56], "O238": [-4.89, -1.36, -0.03], "Ga10": [1.95, 4.8, 1.68], "O222": [0.72, 4.61, 3.02], "Zn43": [4.28, 2.22, 2.86], "O189": [-2.55, -3.93, -3.07], "O186": [-3.71, -4.18, -0.71], "O220": [0.14, 2.38, 5.11], "In35": [-4.85, -2.97, 1.27], "Hf149": [5.33, -1.3, -1.99], "O69": [3.19, 2.33, 4.47], "O62": [4.77, -4.21, 0.07], "O134": [-4.3, -4.86, 2.12], "O203": [3.37, -5.38, 2.56], "O98": [5.42, 4.22, -0.31], "O228": [-5.22, 3.52, 2.79], "In38": [5.02, 5.06, 1.47], "O217": [4.26, -2.89, -6.56], "O140": [2.78, -4.79, -7.59], "O131": [4.97, 5.12, -6.72], "O64": [-5.04, -2.7, -8.53], "Hf159": [4.83, -4.43, -8.13], "O198": [-4.38, -5.17, -8.93], "O129": [3.87, -4.64, -10.02]}}, "change of HSE06's formation energy in a cell of twice the area, eV": 0.06, "higher_forms_without_the_electronic_search": {"r²SCAN": [{"eV_higher": 0.23, "net_spin_moment_mu_B": 4, "new_bonds_angstrom": {"In25–O69": 2.49, "In36–O133": 2.32, "O61–Fe261": 1.93, "O70–Fe261": 1.87, "O125–Fe261": 1.78, "O181–Fe261": 1.87, "O225–Fe261": 1.93}, "broken_bonds_angstrom": {"In32–O233": 2.88, "In36–O181": 3.13, "In38–O133": 3.1, "Hf155–O238": 3.03}}, {"eV_higher": 0.58, "net_spin_moment_mu_B": 2, "new_bonds_angstrom": {"In25–O69": 2.47, "In36–O133": 2.29, "O61–Fe261": 1.83, "O70–Fe261": 1.9, "O92–Hf180": 2.35, "O125–Fe261": 1.75, "Hf142–O199": 2.24, "Hf150–O181": 2.75, "O181–Fe261": 1.87, "O225–Fe261": 1.93}, "broken_bonds_angstrom": {"In32–O233": 2.91, "In36–O181": 3.21, "In38–O133": 3.14, "Hf155–O238": 3.19, "Hf159–O199": 3.71}}, {"eV_higher": 0.81, "net_spin_moment_mu_B": 2, "new_bonds_angstrom": {"In25–O69": 2.5, "In36–O133": 2.31, "O61–Fe261": 1.84, "O70–Fe261": 1.9, "O125–Fe261": 1.76, "O181–Fe261": 1.87, "O225–Fe261": 1.93}, "broken_bonds_angstrom": {"In32–O233": 2.94, "In36–O181": 3.09, "In38–O133": 3.13, "Hf155–O238": 3.15}}, {"eV_higher": 1.74, "net_spin_moment_mu_B": 0, "new_bonds_angstrom": {"In25–O69": 2.43, "In27–O240": 2.23, "In36–O133": 2.26, "O61–Fe261": 1.74, "O70–Fe261": 1.79, "O92–Hf180": 2.34, "O125–Fe261": 1.82, "Hf142–O199": 2.21, "Hf150–O181": 2.37, "O181–Fe261": 2.02, "O225–Fe261": 1.86}, "broken_bonds_angstrom": {"In27–O207": 2.78, "In32–O233": 2.81, "In36–O181": 3.63, "In38–O133": 3.18, "Hf155–O238": 3.13, "Hf159–O199": 3.72}}, {"eV_higher": 2.04, "net_spin_moment_mu_B": 0, "new_bonds_angstrom": {"In27–O240": 2.19, "In35–O230": 2.2, "In36–O133": 2.41, "O61–Fe261": 1.72, "O70–Fe261": 1.97, "O125–Fe261": 1.75, "Hf151–O207": 2.47, "O181–Fe261": 1.84, "O225–Fe261": 1.99}, "broken_bonds_angstrom": {"In27–O207": 3.68, "In32–O230": 3.03, "In36–O181": 2.95, "In38–O133": 3.09, "O125–Hf155": 3.04, "Hf155–O238": 3.79}}]}}, {"charge": "0", "formation_energy_eV": {"HSE06": 0.11, "HISS": -0.02, "r²SCAN": 0.99}, "in_HSE06": {"net_spin_moment_mu_B": 5, "atoms": [{"atom": "Fe261", "bonds_angstrom": {"O61": 1.891, "O125": 1.929, "O70": 1.972, "O225": 2.013, "O181": 2.069}, "iao_charge": 1.8}, {"atom": "In27", "bonds_angstrom": {"O181": 2.004, "O81": 2.121, "O75": 2.154, "O234": 2.163, "O240": 2.216}, "iao_charge": 1.16, "iao_charge_in_the_clean_stack": 1.16}, {"atom": "O207", "bonds_angstrom": {"Hf149": 2.083, "In31": 2.11, "Hf150": 2.208}, "bond_angles_degrees": [105.6, 111.0, 135.3], "iao_charge": -0.81, "iao_charge_in_the_clean_stack": -0.83}, {"atom": "In36", "bonds_angstrom": {"O220": 2.036, "O102": 2.127, "O69": 2.137, "O133": 2.291, "O240": 2.355, "O222": 2.394}, "iao_charge": 1.18, "iao_charge_in_the_clean_stack": 1.18}, {"atom": "O181", "bonds_angstrom": {"Ga7": 1.872, "In27": 2.004, "Fe261": 2.069, "Hf150": 2.447}, "bond_angles_degrees": [84.4, 86.2, 100.1, 114.0, 121.3, 134.6], "iao_charge": -0.88, "iao_charge_in_the_clean_stack": -0.81}, {"atom": "In38", "bonds_angstrom": {"O98": 2.011, "O203": 2.046, "O134": 2.097, "O228": 2.156, "O62": 2.235}, "iao_charge": 1.15, "iao_charge_in_the_clean_stack": 1.16}, {"atom": "O133", "bonds_angstrom": {"Ga7": 1.922, "Ga10": 1.928, "Zn43": 2.116, "In36": 2.291}, "bond_angles_degrees": [88.0, 96.1, 96.6, 105.5, 130.1, 130.2], "iao_charge": -0.89, "iao_charge_in_the_clean_stack": -0.9}], "new_bonds_angstrom": {"In27–O240": 2.22, "In36–O133": 2.29, "In36–O222": 2.39, "Zn49–O99": 2.21, "O61–Fe261": 1.89, "O70–Fe261": 1.97, "O125–Fe261": 1.93, "Hf150–O181": 2.45, "O181–Fe261": 2.07, "O225–Fe261": 2.01}, "broken_bonds_angstrom": {"In27–O207": 2.87, "In36–O181": 3.5, "In38–O133": 3.17}, "largest_move_of_a_host_atom_angstrom": {"within 5 Å": 0.97, "beyond": 0.44}, "hirshfeld_spins": {"Fe261": 4.2}, "hyperfine_couplings_MHz": [{"atom": "O61", "isotope": "O-17", "isotropic": -16.5, "principal_values": [-23.2, -14.1, -12.2]}, {"atom": "Fe261", "isotope": "Fe-57", "isotropic": -22.9, "principal_values": [-23.1, -22.9, -22.6]}, {"atom": "O225", "isotope": "O-17", "isotropic": -11.1, "principal_values": [-16.2, -9.3, -7.8]}, {"atom": "O125", "isotope": "O-17", "isotropic": -11.7, "principal_values": [-15.8, -10.0, -9.2]}], "localised_orbitals": [{"eV": 3.93, "spin": "down", "filling": 0.0, "share_on_the_near_atoms": 0.93, "largest_shares": {"Fe261": 0.79}}, {"eV": 4.01, "spin": "down", "filling": 0.0, "share_on_the_near_atoms": 0.97, "largest_shares": {"Fe261": 0.82}}, {"eV": 4.15, "spin": "down", "filling": 0.0, "share_on_the_near_atoms": 0.84, "largest_shares": {"Fe261": 0.7}}], "included_correction_for_periodic_images_eV": 0.0, "near_atoms_angstrom": {"Fe261": [0.0, 0.0, 0.0], "O61": [0.98, -1.08, -1.2], "O125": [-1.68, -0.54, -0.77], "O70": [-0.38, -1.0, 1.66], "O225": [0.59, 1.54, -1.16], "O181": [1.94, 0.54, 0.49], "O102": [-0.38, 1.83, 2.29], "Zn50": [-2.43, -0.94, 1.5], "Ga7": [1.87, 2.37, 0.14], "Hf150": [2.43, 0.34, -1.9], "In32": [-0.12, -3.07, 1.13], "O75": [2.02, -2.47, 1.25], "O204": [-1.86, 2.01, -2.07], "Hf162": [-2.15, 0.14, -2.75], "In27": [3.08, -0.64, 1.65], "O192": [-0.38, -3.43, -1.15], "O230": [-2.29, -2.75, 0.76], "O207": [3.54, -1.38, -1.08], "O240": [2.0, 0.03, 3.47], "In36": [1.34, 2.29, 3.46], "O133": [2.69, 3.02, 1.76], "In31": [3.03, -3.32, -0.43], "O81": [4.78, 0.61, 1.92], "Ga10": [1.97, 4.8, 1.68], "O234": [4.4, -2.18, 2.39], "O222": [0.76, 4.57, 3.05], "O220": [0.16, 2.37, 5.12], "Zn43": [4.34, 2.26, 2.85], "Hf149": [5.37, -1.39, -2.07], "O69": [3.22, 2.35, 4.46], "O62": [4.83, -4.16, 0.1], "O134": [-4.26, -4.83, 2.13], "O228": [-5.15, 3.52, 2.71], "O203": [3.38, -5.37, 2.58], "O98": [5.44, 4.32, -0.3], "In38": [5.05, 5.11, 1.5]}}, "change of HSE06's formation energy in a cell of twice the area, eV": 0.12, "higher_forms_without_the_electronic_search": {"r²SCAN": [{"eV_higher": 0.05, "net_spin_moment_mu_B": 5, "new_bonds_angstrom": {"In25–O69": 2.46, "In36–O133": 2.3, "O61–Fe261": 1.91, "O70–Fe261": 1.97, "O125–Fe261": 1.94, "Hf150–O181": 2.49, "O181–Fe261": 2.06, "O225–Fe261": 2.03}, "broken_bonds_angstrom": {"In36–O181": 3.4, "In38–O133": 3.09}}, {"eV_higher": 0.58, "net_spin_moment_mu_B": 3, "new_bonds_angstrom": {"In36–O133": 2.33, "O61–Fe261": 2.09, "O70–Fe261": 1.94, "O125–Fe261": 1.85, "O181–Fe261": 1.86, "O225–Fe261": 2.0}, "broken_bonds_angstrom": {"In32–O233": 2.99, "In36–O181": 2.99, "In38–O133": 3.12}}, {"eV_higher": 1.0, "net_spin_moment_mu_B": 1, "new_bonds_angstrom": {"In25–O69": 2.49, "In36–O133": 2.31, "O61–Fe261": 1.9, "O70–Fe261": 1.93, "O125–Fe261": 1.91, "Hf150–O181": 2.82, "O181–Fe261": 1.9, "O225–Fe261": 1.96}, "broken_bonds_angstrom": {"In32–O233": 3.0, "In36–O181": 3.14, "In38–O133": 3.14}}, {"eV_higher": 1.04, "net_spin_moment_mu_B": 1, "new_bonds_angstrom": {"In25–O69": 2.49, "In36–O133": 2.32, "O61–Fe261": 1.91, "O70–Fe261": 1.94, "O125–Fe261": 1.94, "O181–Fe261": 1.88, "O225–Fe261": 1.96}, "broken_bonds_angstrom": {"In32–O233": 3.0, "In36–O181": 3.1, "In38–O133": 3.13}}]}}, {"charge": "−1", "formation_energy_eV": {"HSE06": 2.83, "HISS": 2.93, "r²SCAN": 3.13}, "in_HSE06": {"net_spin_moment_mu_B": 4, "atoms": [{"atom": "Fe261", "bonds_angstrom": {"O70": 2.023, "O225": 2.095, "O61": 2.19, "O125": 2.25, "O181": 2.285}, "iao_charge": 1.39}], "new_bonds_angstrom": {"Zn50–O125": 2.19, "O61–Fe261": 2.19, "O70–Fe261": 2.02, "O125–Fe261": 2.25, "O181–Fe261": 2.28, "O225–Fe261": 2.09}, "largest_move_of_a_host_atom_angstrom": {"within 5 Å": 0.36, "beyond": 0.08}, "hirshfeld_spins": {"Fe261": 3.68}, "hyperfine_couplings_MHz": [{"atom": "Fe261", "isotope": "Fe-57", "isotropic": -25.7, "principal_values": [-34.6, -27.5, -14.9]}, {"atom": "O61", "isotope": "O-17", "isotropic": -9.9, "principal_values": [-13.2, -8.5, -8.0]}, {"atom": "O70", "isotope": "O-17", "isotropic": -9.2, "principal_values": [-11.3, -8.3, -7.9]}, {"atom": "O181", "isotope": "O-17", "isotropic": -7.5, "principal_values": [-11.2, -5.8, -5.5]}], "localised_orbitals": [{"eV": 0.42, "spin": "up", "filling": 1.0, "share_on_the_near_atoms": 0.68, "largest_shares": {"Fe261": 0.22, "O61": 0.13, "O102": 0.12, "O125": 0.09}}, {"eV": 0.74, "spin": "up", "filling": 1.0, "share_on_the_near_atoms": 0.84, "largest_shares": {"Fe261": 0.34, "O125": 0.14, "O70": 0.13, "O225": 0.1}}, {"eV": 1.95, "spin": "down", "filling": 1.0, "share_on_the_near_atoms": 0.98, "largest_shares": {"Fe261": 0.89}}], "included_correction_for_periodic_images_eV": 0.05, "near_atoms_angstrom": {"Fe261": [0.08, 0.27, 0.29], "O61": [1.16, -0.95, -1.17], "O125": [-1.75, -0.58, -0.72], "O70": [-0.44, -1.01, 1.77], "O225": [0.89, 1.59, -1.12], "O181": [1.91, 1.16, 1.32], "Zn50": [-2.42, -0.9, 1.34], "O102": [-0.54, 1.78, 2.25], "Hf150": [2.46, 0.41, -2.05], "In32": [-0.11, -3.03, 1.12], "O204": [-1.7, 2.04, -1.89], "O75": [2.0, -2.28, 1.24], "Ga7": [2.1, 2.58, 0.11], "Hf162": [-2.15, 0.2, -2.63], "In27": [3.14, -0.51, 1.33], "O192": [-0.39, -3.34, -1.13], "O230": [-2.29, -2.79, 0.8]}}, "change of HSE06's formation energy in a cell of twice the area, eV": 0.04, "higher_forms_without_the_electronic_search": {"r²SCAN": [{"eV_higher": 1.0, "net_spin_moment_mu_B": 2, "new_bonds_angstrom": {"Zn50–O125": 2.16, "O61–Fe261": 2.27, "O70–Fe261": 1.97, "O125–Fe261": 2.2, "O181–Fe261": 2.16, "O225–Fe261": 2.03}}, {"eV_higher": 1.08, "net_spin_moment_mu_B": 4, "new_bonds_angstrom": {"In5–O260": 2.47, "In35–O230": 2.26, "Zn50–O125": 1.94, "Zn50–O204": 2.08, "Zn50–Fe261": 2.45, "Zn53–O67": 2.09, "O61–Fe261": 2.04, "O70–Fe261": 1.9, "Hf144–O195": 2.52, "O181–Fe261": 2.1, "O225–Fe261": 2.1}, "broken_bonds_angstrom": {"In5–O195": 3.28, "In32–O233": 2.91, "In35–O62": 2.58, "Zn50–O70": 2.96, "Zn50–O103": 4.35, "Zn50–O230": 4.01, "Zn53–O99": 2.64}}, {"eV_higher": 1.74, "net_spin_moment_mu_B": 0, "new_bonds_angstrom": {"Zn50–O125": 2.07, "O61–Fe261": 2.03, "O70–Fe261": 1.99, "O125–Fe261": 2.22, "O181–Fe261": 2.0, "O225–Fe261": 2.05}, "broken_bonds_angstrom": {"Zn50–O103": 2.44}}]}}], "charges_tried_and_not_held": {"HSE06": {"+3": "the charge or a change of bonds went elsewhere in the stack", "−2": "an electron lay in the stack's own empty states, wholly or in part"}, "r²SCAN": {"+4": "a hole lay in the stack's own filled states, wholly or in part", "+3": "the charge or a change of bonds went elsewhere in the stack", "−2": "an electron lay in the stack's own empty states, wholly or in part", "−4": "an electron lay in the stack's own empty states, wholly or in part"}}, "agreement_of_the_functionals": {"formation_energies_of_one_sign": "1 of 4"}, "run_times": ["r²SCAN relaxation in our DFT code, 41 runs (260 atoms): 135 to 3,685 s each on 16 vCPUs (AMD EPYC, Intel Xeon, Intel Xeon 6975P-C).", "search of the defect's forms with the learned potential PET-MAD, 2 runs (260 atoms): 224 to 245 s each on 16 vCPUs (AMD EPYC).", "r²SCAN single point with a search for lower states in our DFT code, 6 runs (260 atoms): 209 to 698 s each on 32 vCPUs (AMD EPYC, Intel Xeon).", "r²SCAN rough single points on the proposed forms in our DFT code, 4 runs (260 atoms): 140 to 366 s each on 16 vCPUs (Intel Xeon, Intel Xeon 6975P-C).", "relaxations with a learned potential, and not DFT, 8 runs (260 atoms): 6 to 15 s each on one shared H100.", "r²SCAN relaxation in our DFT code, 26 runs (260 atoms): 19 to 69 s each on one H100.", "r²SCAN single point with a search for lower states in our DFT code (260 atoms): 29 s on one H100.", "HSE06 relaxation in our DFT code (260 atoms): 35 s on one H200.", "HSE06 single point with a search for lower states in our DFT code (260 atoms): 1,199 s on 32 vCPUs (AMD EPYC).", "HSE06 relaxation in our DFT code, 12 runs (260 to 520 atoms): 41 to 318 s each on one H100.", "HSE06 single point with a search for lower states in our DFT code, 7 runs (260 atoms): 92 to 181 s each on one H100.", "HISS single point with a search for lower states in our DFT code, 4 runs (260 atoms): 124 to 191 s each on one H100.", "HISS single point with a search for lower states in our DFT code (260 atoms): 1,479 s on 32 vCPUs (AMD EPYC).", "TASK single point with a search for lower states in our DFT code, 4 runs (260 atoms): 26 to 66 s each on one H100.", "TASK single point with a search for lower states in our DFT code (260 atoms): 177 s on 32 vCPUs (AMD EPYC)."]}